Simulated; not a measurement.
{"formula": "ZnTe", "space_group": "P6_3mc", "property": "point defect", "of": {"defect": "Sb on Te's site"}, "method": {"name": "r²SCAN+rVV10 supercell at one k-point, searched from several starting structures in PBEsol, corrected for its size, and set against HSE06's band edges", "program": "VASP 6.6.1, with our DFT code for the band edges and the permittivity, and pydefect 0.10.1 for the correction", "known_error": "Twenty-four acceptors' levels were 0.26 eV from measured ones on average, and mostly too deep; formation energies were 0.5 eV off for Schottky and Frenkel pairs, nearly all in halides, and a like calculation of neutral oxygen vacancies was 0.8 eV off."}, "notes": ["Charges from +3 to −1 were calculated, in a supercell of 48 atoms whose images lie 11.1 Å apart. There, at one mean-value k-point, away from Γ, VASP relaxed 16 defect structures with PBEsol, and then, with r²SCAN+rVV10, the best at each charge that the defect held. A relaxation stops, often at its first step in the second functional, once it is predicted to gain under 4 meV more in the first or 8 meV in the second, and that gain is counted. One that runs out of steps may have up to 50 meV left. The size correction (after Kumagai and Oba) uses a static permittivity of 9.8 to 10.3 by axis.", "The remaining notes are on the crystal's structure and ground state.", "A real form can lie above another if it is made at high pressure or temperature. DFT can also misrank two forms, as r²SCAN puts rutile above anatase, and hcp Co above bcc.", "The gap in r²SCAN+rVV10 is typically 20 to 30% too narrow, by our tests.", "With spin–orbit coupling a gap in r²SCAN+rVV10 is usually too narrow, so it needn't be nearer the real one than the gap without."], "caution": "Some of these results are doubtful; see the notes after them.", "structure": {"cell": {"a": 4.288, "c": 7.065}, "sites": [["Zn", "2b", "1/3", "2/3", 0], ["Te", "2b", "1/3", "2/3", 0.3732]], "relaxed_in": "r²SCAN+rVV10", "starting_structure": "a measured one from the Crystallography Open Database"}, "values": {"host_band_gap_eV": 2.34, "stable_charges": [0, -1], "transition_levels": [{"charges": "0/-1", "above_valence_band_eV": 0.15, "below_conduction_band_eV": 2.19, "kind": "probably a shallow acceptor"}], "formation_energy_with_fermi_level_at_valence_band_top_eV": {"0": 1.08, "-1": 1.23}, "formation_energy_with_fermi_level_in_mid_gap_eV": 0.06, "growth_for_these_energies": {"favours_the_defect": "most", "chemical_potentials_from_elements_at_0_K_eV": {"Sb": -0.06, "Te": -1.0}, "in_equilibrium_with": ["solid ZnSb from the Materials Project"]}, "unpaired_electrons": {"0": 1, "-1": 0}}, "ground_state": {"method": "r²SCAN+rVV10", "program": "our DFT code", "energy_above_hull_meV_per_atom": 6, "magnetic_order": "none"}, "notes_on_the_results": {"notes": ["Aligned by the mean electrostatic potential, HSE06's valence-band top lies 0.25 eV below r²SCAN+rVV10's, and its conduction-band bottom 0.22 eV above r²SCAN+rVV10's, whose gap is 1.88 eV with the supercell's settings. These values leave out spin–orbit coupling, which narrows the ground state's gap by 0.28 eV. Unless it is said below, a deep level stays put while those edges move, so its depth changes by that edge's shift.", "At a charge of 0 the hole has a wide orbital made of the band's own states, so that hole's energy is counted from the valence-band top, and moves with it from r²SCAN to HSE06.", "At a charge of −1, it has 4 Zn at 2.55 Å, where Te had 4 Zn at 2.63 Å. At a charge of 0, with one unpaired electron, it has 4 Zn at 2.56 to 2.64 Å, where Te had 4 Zn at 2.63 Å.", "The following capture's numbers are only for information, and aren't settled, since a carrier has a wide orbital, which so small a cell confines. At a charge of 0 the defect can capture an electron from the conduction-band bottom, which frees 2.19 eV. The atoms then move, by 1.8 amu^½ Å in mass-weighted distance, and give 0.12 eV to phonons, so the emission peaks at 2.07 eV. Of that relaxation, 0.05 eV is the correction for the cell's size, mostly for the ions' polarisation beyond it. The motion and its forces are only those within the cell. They relax too little within the cell for the phonons' energy to be told from noise, but by a classical estimate the band is 0.19 eV wide at half its height at 300 K. As it came, that energy is 22 meV, for a Huang–Rhys factor of 5.7, which is only for information. The two states' parabolas cross 8.7 eV up, which is the classical barrier to capture without light. Any error in HSE06's gap passes into these energies.", "With the Fermi level at the valence-band top, the formation energy is 2.53 eV at a charge of +3, 1.77 eV at +2 and 1.28 eV at +1. By these runs those charges are never stable, and in a larger cell the defect may not keep them.", "With the Fermi level less than 1.11 eV below the conduction-band bottom its energy is below zero, so it would form until it had pushed the Fermi level back.", "The level (0/−1) is probably shallow, since nearly all of its depth is the correction for the cell's size. Only the nearest neighbours are listed, so longer bonds may be left out.", "The remaining notes are on the crystal's structure and ground state.", "The crystal lies 6 meV per atom above another structure of this formula, a measured one (COD 1540181) in space group F-43m."]}, "run_times": {"this_property": ["Our DFT code, r²SCAN single point, 2 runs (4 atoms): 5 s (108 k-points) and 8 s (486 k-points) on 4 vCPUs (AMD EPYC).", "Our DFT code, r²SCAN single point with band energies, 3 runs (4 atoms): from 5 s (108 k-points, bands at 3 k-points) to 9 s (108 k-points, bands at 64 k-points) on 4 vCPUs (AMD EPYC), summing to 21 s.", "Our DFT code, HSE06 single point with band energies (4 atoms, 108 k-points, bands at 2 k-points): 36 s on 16 vCPUs (AMD EPYC).", "Our DFT code, r²SCAN DFPT Γ-point phonons, permittivity and Born charges with their ground state (4 atoms, 196 k-points, 600-point k-mesh for the density and further k-points of its own for the field's response): 79 s on 4 vCPUs (AMD EPYC).", "pydefect, finite-size charge corrections, 22 runs: 2 to 3 s each on 4 vCPUs (AMD EPYC), summing to 52 s.", "Its runs, timed or not, include those on the perfect crystal, and any on an element, but not those behind its hull of competing phases."]}}